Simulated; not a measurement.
{"formula": "Zn4P6N12Se", "space_group": "I-43m", "property": "Seebeck coefficient against doping and temperature", "of": {"carriers": "holes"}, "method": {"name": "Boltzmann equation at a constant relaxation time, on HSE06's bands with spin–orbit coupling, as our own script fitted them to its levels and r²SCAN's", "program": "The DFT code and BoltzTraP2 26.3.1"}, "notes": ["BoltzTraP2 interpolated the bands from 56 k-points that symmetry leaves distinct, and misses further points near the edges by about 2 meV.", "Each mass is that of one parabolic band with as many holes and the same conductivity or Seebeck coefficient.", "While one sign of carrier conducts, the coefficient depends on how the relaxation time changes with energy, and not on its length. The second set of values has scattering in proportion to the density of states, which in doped crystals missed measurements by more, nearly always falling short, and sometimes had the wrong sign.", "Doping only moves the Fermi level in the static crystal's bands, which is crude at 10²¹ per cm³. Phonon drag and polarons are left out, and whether the crystal can be so doped or so heated isn't calculated.", "The remaining notes are on the crystal's structure and ground state.", "The gap in r²SCAN is typically 20 to 30% too narrow, by our tests."], "caution": "Some of these results are doubtful; see the notes after them.", "values": {"net_doping_per_cm3": [1e+18, 1e+19, 1e+20, 1e+21], "seebeck_coefficient_microvolt_per_K": {"300 K": [783, 584, 387, 194], "600 K": [853, 655, 457, 260], "900 K": [884, 686, 488, 290]}, "seebeck_coefficient_with_scattering_by_density_of_states_microvolt_per_K": {"300 K": [736, 538, 341, 158], "600 K": [848, 650, 452, 261], "900 K": [896, 697, 499, 303]}, "conductivity_over_relaxation_time_1e18_per_ohm_m_s": {"300 K": [0.0066, 0.066, 0.65, 5.9], "600 K": [0.0046, 0.046, 0.46, 4.4], "900 K": [0.0039, 0.039, 0.39, 3.8]}, "fermi_level_below_the_valence_band_top_eV": {"300 K": [-0.18, -0.12, -0.06, 0.0], "600 K": [-0.42, -0.3, -0.18, -0.05], "900 K": [-0.66, -0.48, -0.3, -0.12]}, "conductivity_mass_in_electron_masses": {"300 K": [4.3, 4.3, 4.3, 4.8], "600 K": [6.1, 6.1, 6.1, 6.4], "900 K": [7.3, 7.3, 7.3, 7.5]}, "seebeck_mass_in_electron_masses": {"300 K": [9.4, 9.4, 9.4, 9.1], "600 K": [8.1, 8.1, 8.1, 7.9], "900 K": [6.9, 6.9, 6.9, 6.7]}, "highest_power_factor_over_relaxation_time_1e10_W_per_m_K2_s": {"300 K": 22, "600 K": 30, "900 K": 32}, "doping_at_that_power_factor_per_cm3": {"300 K": 1e+21, "600 K": 1e+21, "900 K": 1e+21}, "seebeck_coefficient_at_that_power_factor_microvolt_per_K": {"300 K": 194, "600 K": 260, "900 K": 290}, "gap_of_these_bands_eV": 5.86}, "structure": {"cell": {"a": 8.226}, "sites": [["Zn", "8c", 0.1716, 0.1716, 0.1716], ["P", "12d", 0.25, 0.5, 0], ["N", "24g", 0.141, 0.141, 0.4128], ["Se", "2a", 0, 0, 0]], "relaxed_in": "r²SCAN", "starting_structure": "a calculated one from the Open Quantum Materials Database"}, "ground_state": {"method": "r²SCAN", "program": "dft", "energy_above_hull_meV_per_atom": 0, "magnetic_order": "none"}, "notes_on_the_results": {"notes": ["The bands are r²SCAN's, corrected by a fit to HSE06's own levels at 34 k-points. Near the edges the fit misses a point that is left out of it by about 4 meV, on average.", "The bands have a gap of 5.86 eV, against a gap of 4.83 eV in r²SCAN with spin–orbit coupling.", "Within 0.3 eV of their top, the valence bands have maxima at N (6 valleys), at H (one valley, shared by 2 bands, 0.05 eV lower), at P (2 valleys, 0.05 eV lower), at Γ (one valley, 0.05 eV lower) and further off at other points. Valleys with a barrier of under 15 meV between them count as one.", "The highest power factor is sought among the dopings of 10¹⁷ to 10²¹ per cm³ that give the coefficient the carriers' own sign, and leave the Fermi level within 0.5 eV of the gap. At 300, 600 and 900 K it is still rising at one of those limits."], "on_the_method": {"known_error": "In our only tests with gaps over 1 eV in r²SCAN, on three oxides and TiCoSb, whose gaps reach 2.2 eV, it fell short of all 14 measured coefficients, typically by a third."}}, "run_times": {"this_property": ["r²SCAN+SOC single point with band energies, 4 runs (23 atoms, 32 k-points): from 13 s (bands at 9 k-points) to 94 s (bands at 73 k-points) on 16 vCPUs (AMD EPYC), summing to 2.6 min.", "Gaussian-process model of a hybrid's correction to the bands, 3 runs: 2 s each on 4 vCPUs (AMD EPYC), summing to 6 s.", "HSE06+SOC single point with band energies, 4 runs (23 atoms, 3×3×3 k-mesh, light settings): from 2.4 min (bands at 6 k-points) to 3.3 min (bands at 9 k-points) on 32 vCPUs (AMD EPYC), summing to 11 min.", "BoltzTraP2, band interpolation and Boltzmann transport (23 atoms, 30 bands, 56 irreducible k-points): 9 s on 4 vCPUs (AMD EPYC).", "BoltzTraP2, band interpolation and search for valleys (23 atoms, 30 bands, 56 irreducible k-points): 3 s on 4 vCPUs (AMD EPYC).", "Together these used 6.7 vCPU-hours."]}}